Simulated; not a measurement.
{"series": "on β-Si₃N₄(0001) with 6.0 NH₂ and 6.0 NH per nm²: first SiH₂L₂ binds at N–H and loses L as HL; and in this step an H atom takes the grafted group's L, as HL", "what_changes": "the ligand L", "about": "These values are gathered from the members' own records, and the series may have further members that aren't given here. A pair of members is compared in the methods that have both. The methods disagree on it if two put it in opposite orders, each by more than any stated margin, and it's otherwise too close to tell if one is within that margin. Signs are counted likewise. A percentage is null where the mean size is within the margin. Agreement between methods doesn't show that they're right.", "quantities": [{"quantity": "the adsorption energy, in eV", "methods_and_checks": ["Plane-wave PAW DFT on slabs in the DFT code, with no zero-point terms. A learned potential proposed the structures, r²SCAN+rVV10 converged them, and any other method is a single point on those. This sort of step hasn't been checked against measurements. Where 17 of our saddles' energies from the gas were set against experiments, mostly for small molecules on silicon and metals, r²SCAN+rVV10 was off by 0.38 eV on average (70% of their mean size), and too low in 16. On the same structures the error was 0.30 eV (55%) in rev-vdW-DF2, 0.28 eV (51%) in RPBE. RPBE has no dispersion term, so can put a state that dispersion binds, as it does a large adsorbed molecule, far too high. The methods' agreement is therefore also counted without it. A value “on a cluster” is a hybrid's on the slab, corrected to the named method on a cluster that is cut from it, and so isn't independent of that hybrid's."], "members": [{"member": "Cl", "note": "Its own record lists a doubt.", "r²SCAN+rVV10": -0.19, "CCSD(T) on a cluster": -0.03, "HSE06-D3(BJ)": -0.05, "rev-vdW-DF2": -0.19, "RPBE": 0.11, "ωB97M-V": 0.01}, {"member": "NEt₂", "note": "Its own record lists a doubt. Its radical was aimed by rule.", "r²SCAN+rVV10": -0.06, "CCSD(T) on a cluster": 0.01, "HSE06-D3(BJ)": 0.0, "rev-vdW-DF2": -0.05, "RPBE": 0.08, "ωB97M-V on a cluster": 0.07}], "agreement": {"margin": 0.03, "all methods but CCSD(T) on a cluster and RPBE and ωB97M-V on a cluster": {"on_each_member's_sign": {"agree": 0, "disagree": 0, "too_close_to_tell": 2}, "on_each_pair's_order": {"agree": 1, "disagree": 0}}, "all methods": {"on_each_member's_sign": {"agree": 0, "disagree": 2}, "on_each_pair's_order": {"agree": 0, "disagree": 0, "too_close_to_tell": 1}}, "HSE06-D3(BJ) against r²SCAN+rVV10": {"on_each_member's_sign": {"agree": 1, "disagree": 0, "too_close_to_tell": 1}, "on_each_pair's_order": {"agree": 1, "disagree": 0}, "mean_difference": 0.1, "mean_absolute_difference_as_percent_of_the_mean_size": 80.0, "mean_absolute_difference_in_changes_between_members_as_percent_of_their_mean_size": 61.5}, "rev-vdW-DF2 against r²SCAN+rVV10": {"on_each_member's_sign": {"agree": 2, "disagree": 0}, "on_each_pair's_order": {"agree": 1, "disagree": 0}, "mean_difference": 0.005, "mean_absolute_difference_as_percent_of_the_mean_size": 4.0, "mean_absolute_difference_in_changes_between_members_as_percent_of_their_mean_size": 7.7}, "CCSD(T) on a cluster against r²SCAN+rVV10": {"on_each_member's_sign": {"agree": 0, "disagree": 0, "too_close_to_tell": 2}, "on_each_pair's_order": {"agree": 1, "disagree": 0}, "mean_difference": 0.115, "mean_absolute_difference_as_percent_of_the_mean_size": 92.0, "mean_absolute_difference_in_changes_between_members_as_percent_of_their_mean_size": 69.2}, "RPBE against r²SCAN+rVV10": {"on_each_member's_sign": {"agree": 0, "disagree": 2}, "on_each_pair's_order": {"agree": 0, "disagree": 0, "too_close_to_tell": 1}, "mean_difference": 0.22, "mean_absolute_difference_as_percent_of_the_mean_size": 176.0, "mean_absolute_difference_in_changes_between_members_as_percent_of_their_mean_size": 123.1}}}, {"quantity": "the reaction energy, in eV", "methods_and_checks": ["Plane-wave PAW DFT on slabs in the DFT code, with no zero-point terms. A learned potential proposed the structures, r²SCAN+rVV10 converged them, and any other method is a single point on those. This sort of step hasn't been checked against measurements. Where 17 of our saddles' energies from the gas were set against experiments, mostly for small molecules on silicon and metals, r²SCAN+rVV10 was off by 0.38 eV on average (70% of their mean size), and too low in 16. On the same structures the error was 0.30 eV (55%) in rev-vdW-DF2, 0.28 eV (51%) in RPBE. RPBE has no dispersion term, so can put a state that dispersion binds, as it does a large adsorbed molecule, far too high. The methods' agreement is therefore also counted without it. A value “on a cluster” is a hybrid's on the slab, corrected to the named method on a cluster that is cut from it, and so isn't independent of that hybrid's."], "members": [{"member": "Cl", "note": "Its own record lists a doubt.", "r²SCAN+rVV10": 0.37, "CCSD(T) on a cluster": 0.44, "HSE06-D3(BJ)": 0.42, "rev-vdW-DF2": 0.21, "RPBE": 0.06, "ωB97M-V": 0.51}, {"member": "NEt₂", "note": "Its own record lists a doubt. Its radical was aimed by rule.", "r²SCAN+rVV10": -0.11, "CCSD(T) on a cluster": 0.03, "HSE06-D3(BJ)": -0.07, "rev-vdW-DF2": -0.29, "RPBE": -0.97, "ωB97M-V on a cluster": 0.06}], "agreement": {"margin": 0.03, "all methods but CCSD(T) on a cluster and RPBE and ωB97M-V on a cluster": {"on_each_member's_sign": {"agree": 2, "disagree": 0}, "on_each_pair's_order": {"agree": 1, "disagree": 0}}, "all methods": {"on_each_member's_sign": {"agree": 1, "disagree": 1}, "on_each_pair's_order": {"agree": 1, "disagree": 0}}, "HSE06-D3(BJ) against r²SCAN+rVV10": {"on_each_member's_sign": {"agree": 2, "disagree": 0}, "on_each_pair's_order": {"agree": 1, "disagree": 0}, "mean_difference": 0.045, "mean_absolute_difference_as_percent_of_the_mean_size": 18.7, "mean_absolute_difference_in_changes_between_members_as_percent_of_their_mean_size": 2.1}, "rev-vdW-DF2 against r²SCAN+rVV10": {"on_each_member's_sign": {"agree": 2, "disagree": 0}, "on_each_pair's_order": {"agree": 1, "disagree": 0}, "mean_difference": -0.17, "mean_absolute_difference_as_percent_of_the_mean_size": 70.8, "mean_absolute_difference_in_changes_between_members_as_percent_of_their_mean_size": 4.2}, "CCSD(T) on a cluster against r²SCAN+rVV10": {"on_each_member's_sign": {"agree": 1, "disagree": 0, "too_close_to_tell": 1}, "on_each_pair's_order": {"agree": 1, "disagree": 0}, "mean_difference": 0.105, "mean_absolute_difference_as_percent_of_the_mean_size": 43.8, "mean_absolute_difference_in_changes_between_members_as_percent_of_their_mean_size": 14.6}, "RPBE against r²SCAN+rVV10": {"on_each_member's_sign": {"agree": 2, "disagree": 0}, "on_each_pair's_order": {"agree": 1, "disagree": 0}, "mean_difference": -0.585, "mean_absolute_difference_as_percent_of_the_mean_size": 243.8, "mean_absolute_difference_in_changes_between_members_as_percent_of_their_mean_size": 114.6}}}]}